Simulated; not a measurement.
{"material": "amorphous AlScO₃ on GaAs", "family": "amorphous insulators on silicon, germanium and other cubic channels", "design": {"channel": "GaAs", "host": "Al", "guest": "Sc", "share": 0.5, "nitrogen": 0}, "what": "one cell of amorphous AlScO₃", "formula": "Al23Sc23O69", "method": "Quenched from the melt with the learned potential PET-MAD, which also gave the vibrations, and relaxed with its cell in r²SCAN (our DFT code). The gap with vibrations is from one snapshot, so its difference from the gap at rest is noisy. A gap is at Γ. It passes over one filled level for every 20 anions, and up to as many empty ones that are spread over fewer than ten atoms. Our DFT code is version 0.2.0, and VASP is version 6.6.1, in our patched build r10. PET-MAD gives forces in two ways, as the gradient of its energy and by a quicker direct prediction, which needn't agree with it. This cell was quenched with the gradient, and the glasses in the method's own check against measurements with the direct forces. The optical permittivity is from r²SCAN in VASP.", "check_against_measurements": {"summary": "This method failed its check, against internal photoemission from one group on 12 channels and photoemission from seven groups on silicon. Between channels, a change in the insulator's conduction edge over the channel's valence edge was 0.68 eV off (root mean square), where 0.5 was allowed and predicting no change gives 0.70. A change of insulator was 0.69 eV off for electrons, against 0.64, and 0.87 for holes, against 0.92. Without silica, both were about twice as far off as predicting no change. Against internal photoemission, the conduction edges of insulators other than silica lay 0.5 eV too low on silicon, on average, and 0.5 eV too high on germanium. Barriers for holes were 0.7 eV too high on average, and Al₂O₃'s and HfO₂'s on silicon 0.9 to 2.3 eV too high. Nine of the alloy channels weren't compared, SiGe among them. The channel's gap, which the barrier for electrons subtracts, is unchecked, as are the density, the permittivity and the bonds.", "properties": {}}, "caveats": ["By our own rule, a cell is partly crystallised if its cations' strongest Bragg peak is over half a perfect crystal's. Glassy ones have 0.15 to 0.4 of it, and some lie between.", "The hybrid's gaps of these glasses can miss those of real films by about 2 eV either way. Silica's is 9.9 eV against a measured 8.9 (Afanas'ev and Stesmans, 2000)."], "quench_ps": 13.8, "partly_crystallised": false, "density_g_cm3": 3.339, "optical_permittivity_zz": 3.483, "gap_ev": {"r2scan": 4.454, "hse06": 5.602, "dielectric_dependent_pbe0": 6.712, "dielectric_dependent_pbe0_with_vibrations": 6.394}, "cations": {"Al": {"anions_around": 4.435, "median_bond_angstrom": 1.791}, "Sc": {"anions_around": 5.826, "median_bond_angstrom": 2.123}}, "largest_force_left_ev_angstrom": 0.047, "structure_from_learned_potential": {"lattice_angstrom": [[11.118, 0.0, 0.0], [0.0, 11.118, 0.0], [0.0, 0.0, 11.118]], "sites_fractional": [["Sc", 0.098, 0.9152, 0.891], ["Al", 0.8371, 0.1754, 0.6153], ["Al", 0.7002, 0.3964, 0.0885], ["Al", 0.4601, 0.2366, 0.2108], ["Sc", 0.339, 0.8097, 0.0175], ["O", 0.3003, 0.6845, 0.1614], ["O", 0.3432, 0.7075, 0.4277], ["O", 0.5321, 0.1987, 0.3801], ["Sc", 0.4378, 0.3585, 0.9429], ["Sc", 0.389, 0.274, 0.4618], ["O", 0.3509, 0.4418, 0.7988], ["O", 0.5262, 0.5523, 0.2894], ["Al", 0.827, 0.1404, 0.1611], ["O", 0.5868, 0.936, 0.1849], ["O", 0.0262, 0.0883, 0.4501], ["O", 0.9791, 0.2332, 0.6487], ["O", 0.7056, 0.9227, 0.4427], ["O", 0.9554, 0.073, 0.2183], ["O", 0.0903, 0.3842, 0.3343], ["Al", 0.6924, 0.5639, 0.3116], ["O", 0.9354, 0.6597, 0.9658], ["Sc", 0.0491, 0.9755, 0.593], ["Al", 0.6311, 0.792, 0.1589], ["Al", 0.0151, 0.9308, 0.1874], ["O", 0.7527, 0.0524, 0.0477], ["O", 0.3976, 0.954, 0.4186], ["Sc", 0.9838, 0.4262, 0.6802], ["O", 0.7375, 0.7855, 0.0376], ["O", 0.7032, 0.5936, 0.81], ["Al", 0.1613, 0.3982, 0.9503], ["O", 0.7778, 0.3928, 0.9396], ["Sc", 0.0804, 0.2599, 0.4758], ["Al", 0.0875, 0.6512, 0.0095], ["O", 0.2392, 0.9885, 0.9919], ["O", 0.4662, 0.2533, 0.6329], ["O", 0.4007, 0.6811, 0.8845], ["O", 0.557, 0.0248, 0.7014], ["Sc", 0.4748, 0.5879, 0.4549], ["O", 0.9137, 0.1812, 0.9207], ["Sc", 0.806, 0.7611, 0.4368], ["O", 0.454, 0.8107, 0.6391], ["Al", 0.3498, 0.8405, 0.5213], ["O", 0.4607, 0.9285, 0.9285], ["Al", 0.781, 0.3954, 0.5149], ["Sc", 0.871, 0.6748, 0.1624], ["O", 0.9745, 0.9112, 0.0318], ["O", 0.207, 0.2424, 0.9182], ["O", 0.7508, 0.5279, 0.1602], ["O", 0.3639, 0.3425, 0.2772], ["Sc", 0.1928, 0.3399, 0.1981], ["Al", 0.4555, 0.4073, 0.682], ["O", 0.4158, 0.2025, 0.0421], ["O", 0.9691, 0.6009, 0.6772], ["O", 0.1232, 0.5991, 0.4469], ["O", 0.7612, 0.2378, 0.4936], ["O", 0.9344, 0.4146, 0.4932], ["Al", 0.6756, 0.2591, 0.3441], ["Sc", 0.8704, 0.0084, 0.3844], ["O", 0.2328, 0.6218, 0.668], ["O", 0.862, 0.0229, 0.5927], ["O", 0.5129, 0.7156, 0.089], ["O", 0.7372, 0.1731, 0.7345], ["O", 0.6084, 0.2941, 0.1835], ["O", 0.802, 0.9626, 0.8448], ["O", 0.973, 0.8301, 0.4958], ["Sc", 0.4262, 0.554, 0.1444], ["O", 0.6169, 0.8029, 0.8001], ["O", 0.3014, 0.4241, 0.0538], ["Al", 0.8196, 0.9139, 0.995], ["Sc", 0.1922, 0.722, 0.293], ["Al", 0.5736, 0.1829, 0.7419], ["O", 0.2441, 0.1811, 0.4365], ["O", 0.8794, 0.5993, 0.3452], ["O", 0.1781, 0.7701, 0.9551], ["O", 0.4254, 0.0791, 0.22], ["O", 0.8323, 0.292, 0.1239], ["O", 0.1452, 0.3872, 0.5991], ["Al", 0.289, 0.5914, 0.8137], ["Sc", 0.266, 0.0461, 0.3109], ["Al", 0.2631, 0.1385, 0.0284], ["Sc", 0.5368, 0.0488, 0.0417], ["O", 0.0585, 0.3789, 0.0718], ["O", 0.2025, 0.1641, 0.1729], ["O", 0.7819, 0.7711, 0.6369], ["Sc", 0.5853, 0.6755, 0.9277], ["O", 0.5263, 0.5378, 0.6345], ["O", 0.901, 0.8508, 0.2668], ["O", 0.5691, 0.3543, 0.7958], ["O", 0.7874, 0.412, 0.6708], ["O", 0.061, 0.655, 0.1706], ["O", 0.201, 0.8704, 0.5666], ["O", 0.1098, 0.039, 0.7572], ["Al", 0.7655, 0.1191, 0.8886], ["Al", 0.4933, 0.8971, 0.7716], ["Al", 0.9229, 0.3324, 0.9912], ["Sc", 0.624, 0.683, 0.6558], ["O", 0.552, 0.4738, 0.0199], ["O", 0.7411, 0.1208, 0.2941], ["O", 0.7091, 0.7218, 0.2705], ["O", 0.3622, 0.448, 0.5169], ["O", 0.6584, 0.6388, 0.4737], ["O", 0.6031, 0.1499, 0.9046], ["O", 0.0176, 0.8198, 0.751], ["Al", 0.7077, 0.4348, 0.8049], ["Al", 0.0024, 0.5084, 0.3849], ["O", 0.0209, 0.3765, 0.8522], ["O", 0.1678, 0.5521, 0.9111], ["Al", 0.2219, 0.5151, 0.5507], ["Sc", 0.8837, 0.7005, 0.7916], ["Sc", 0.0591, 0.1956, 0.8116], ["Sc", 0.0829, 0.727, 0.6026], ["Sc", 0.7279, 0.9388, 0.6747], ["Sc", 0.5604, 0.0063, 0.3505], ["O", 0.697, 0.4162, 0.3839], ["O", 0.1604, 0.9, 0.2516]]}, "structure_after_r2scan": {"lattice_angstrom": [[10.983, 0.082, -0.175], [0.082, 11.358, 0.134], [-0.175, 0.134, 11.001]], "sites_fractional": [["Sc", 0.0971, 0.916, 0.8941], ["Al", 0.8384, 0.175, 0.6166], ["Al", 0.7022, 0.3978, 0.0906], ["Al", 0.4613, 0.2348, 0.2114], ["Sc", 0.3443, 0.806, 0.0151], ["O", 0.3003, 0.6826, 0.1582], ["O", 0.3451, 0.7107, 0.4273], ["O", 0.5337, 0.1983, 0.3811], ["Sc", 0.4411, 0.3569, 0.9426], ["Sc", 0.3886, 0.2766, 0.458], ["O", 0.3478, 0.4407, 0.7976], ["O", 0.5229, 0.5525, 0.2863], ["Al", 0.8267, 0.1373, 0.1648], ["O", 0.5828, 0.9365, 0.1843], ["O", 0.0284, 0.0891, 0.4575], ["O", 0.9791, 0.2376, 0.6487], ["O", 0.7053, 0.9207, 0.4468], ["O", 0.956, 0.064, 0.2238], ["O", 0.0903, 0.3859, 0.3353], ["Al", 0.6914, 0.5637, 0.309], ["O", 0.9349, 0.6672, 0.9654], ["Sc", 0.0524, 0.9728, 0.6017], ["Al", 0.6286, 0.7966, 0.158], ["Al", 0.0132, 0.9253, 0.1888], ["O", 0.7535, 0.0509, 0.0487], ["O", 0.3961, 0.9545, 0.4199], ["Sc", 0.9836, 0.4298, 0.6785], ["O", 0.7364, 0.7888, 0.0399], ["O", 0.7067, 0.5931, 0.81], ["Al", 0.1609, 0.3995, 0.9493], ["O", 0.778, 0.3942, 0.9423], ["Sc", 0.0785, 0.2605, 0.4788], ["Al", 0.0899, 0.6522, 0.0102], ["O", 0.2405, 0.9898, 0.9966], ["O", 0.4657, 0.2571, 0.6334], ["O", 0.402, 0.6743, 0.8878], ["O", 0.5606, 0.0247, 0.6972], ["Sc", 0.4751, 0.5855, 0.4526], ["O", 0.9138, 0.1817, 0.9242], ["Sc", 0.8012, 0.758, 0.4366], ["O", 0.4582, 0.8128, 0.6398], ["Al", 0.3505, 0.8395, 0.5195], ["O", 0.461, 0.9279, 0.9241], ["Al", 0.7798, 0.3963, 0.5136], ["Sc", 0.8707, 0.677, 0.1624], ["O", 0.9747, 0.9108, 0.0316], ["O", 0.2071, 0.2445, 0.9192], ["O", 0.7506, 0.5292, 0.1587], ["O", 0.3662, 0.3407, 0.2758], ["Sc", 0.1919, 0.3372, 0.2009], ["Al", 0.4536, 0.4091, 0.6805], ["O", 0.4168, 0.2013, 0.0417], ["O", 0.9724, 0.603, 0.675], ["O", 0.1234, 0.5986, 0.4449], ["O", 0.7637, 0.2423, 0.4928], ["O", 0.9338, 0.4162, 0.491], ["Al", 0.6774, 0.2586, 0.3439], ["Sc", 0.8769, 0.0001, 0.3909], ["O", 0.2339, 0.6211, 0.6662], ["O", 0.8627, 0.0262, 0.5955], ["O", 0.5132, 0.7175, 0.0874], ["O", 0.738, 0.1791, 0.7339], ["O", 0.6084, 0.2949, 0.1819], ["O", 0.8005, 0.9659, 0.8429], ["O", 0.966, 0.8393, 0.4925], ["Sc", 0.4253, 0.5533, 0.1358], ["O", 0.621, 0.8001, 0.804], ["O", 0.3034, 0.4217, 0.0521], ["Al", 0.8172, 0.914, 0.9946], ["Sc", 0.1956, 0.7207, 0.2915], ["Al", 0.5737, 0.1807, 0.738], ["O", 0.2434, 0.1851, 0.4333], ["O", 0.8772, 0.6003, 0.3468], ["O", 0.1789, 0.7696, 0.9548], ["O", 0.4227, 0.0819, 0.2238], ["O", 0.8352, 0.2874, 0.1287], ["O", 0.1462, 0.3878, 0.6013], ["Al", 0.289, 0.5885, 0.8156], ["Sc", 0.261, 0.0471, 0.3133], ["Al", 0.2628, 0.1375, 0.0303], ["Sc", 0.534, 0.0486, 0.0382], ["O", 0.059, 0.3795, 0.0716], ["O", 0.1999, 0.1653, 0.1722], ["O", 0.7793, 0.7692, 0.6352], ["Sc", 0.5923, 0.672, 0.9313], ["O", 0.5238, 0.5398, 0.6376], ["O", 0.8982, 0.8432, 0.2601], ["O", 0.5696, 0.3575, 0.7975], ["O", 0.787, 0.4165, 0.6699], ["O", 0.062, 0.6515, 0.172], ["O", 0.2017, 0.8677, 0.5666], ["O", 0.1079, 0.0415, 0.762], ["Al", 0.7661, 0.1177, 0.8876], ["Al", 0.4992, 0.899, 0.7706], ["Al", 0.9225, 0.3286, 0.9934], ["Sc", 0.6194, 0.6835, 0.6575], ["O", 0.5532, 0.476, 0.0176], ["O", 0.7409, 0.1192, 0.2975], ["O", 0.7039, 0.7198, 0.2713], ["O", 0.3619, 0.4481, 0.5165], ["O", 0.6572, 0.6353, 0.4752], ["O", 0.6005, 0.1472, 0.9005], ["O", 0.0195, 0.8219, 0.746], ["Al", 0.7072, 0.4374, 0.8032], ["Al", 0.003, 0.5084, 0.3832], ["O", 0.0186, 0.375, 0.8517], ["O", 0.1648, 0.5531, 0.9108], ["Al", 0.2213, 0.5136, 0.5533], ["Sc", 0.8854, 0.7006, 0.7876], ["Sc", 0.0587, 0.1972, 0.8139], ["Sc", 0.0831, 0.7281, 0.5992], ["Sc", 0.728, 0.936, 0.6637], ["Sc", 0.5584, 0.0086, 0.3506], ["O", 0.6933, 0.4163, 0.3797], ["O", 0.161, 0.8964, 0.2554]]}, "run_times": ["r²SCAN and HSE06 on the channel's crystal in our DFT code (8 atoms): 46 s on 16 vCPUs (Intel Xeon).", "melt and quench of the insulator on the channel with PET-MAD, 10 runs (245 atoms): 588 to 1,411 s each on 16 vCPUs (AMD EPYC, Intel Xeon).", "r²SCAN relaxation of the stack in our DFT code, 10 runs (245 atoms): 208 to 776 s each on 16 vCPUs (AMD EPYC, Intel Xeon).", "melt, quench and vibrations of the glass with PET-MAD, on its energy's gradient, 6 runs (115 atoms): 4,262 to 4,514 s each on 4 vCPUs (AMD EPYC).", "r²SCAN relaxation of the glass in our DFT code, 6 runs (115 atoms): 136 to 219 s each on 16 vCPUs (AMD EPYC, Intel Xeon).", "levels of the glass in our DFT code, once with HSE06 and twice with dielectric-dependent PBE0, 6 runs (115 atoms): 196 to 731 s each on 16 vCPUs (AMD EPYC, Intel Xeon)."]}